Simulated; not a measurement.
{"formula": "ZrMoGe", "space_group": "Pnma", "property": "phonon-limited electrical resistivity", "method": {"name": "Harmonic phonons and their coupling to the electrons by linear response in r²SCAN, without spin–orbit coupling, and then the Boltzmann equation, whose result our own script scales to the converged plasma energy", "program": "dft", "known_error": "In our tests it gave 0.35 to 1.6 times the measured resistivities of 37 compounds, and typically 0.85 times."}, "notes": ["The mesh of phonons stands for a supercell 13 Å wide. The electrons' smearing of 0.4 eV, with which the phonons were calculated, can hide a weak charge-density wave. For the sums over the Fermi surface, the phonons and their coupling were interpolated onto a much denser mesh.", "The resistivity that is given without an axis is the inverse of the conductivity's mean over directions, the mean free path is a mean too, and the plasma energy a root mean square.", "The mean free path isn't scaled to the converged plasma energy, and its convergence with the mesh for the Fermi surface wasn't checked. With an eighth of the points on the mesh for the Fermi surface, the resistivity comes out within 1%, and the wire's differs by under 1%. The full mesh's density of states is within 3% of the converged one. The phonons' own mesh wasn't refined. At q = (0, 0, 0.5), q = (0, 0.5, 0.5), q = (0.5, 0, 0) and q = (0.5, 0.5, 0) in the reciprocal axes of the cell that is given, where a distortion would double the primitive cell, the phonons are merely interpolated, so an instability there could be missed.", "In our tests on 20 superconductors, λ in r²SCAN was typically 1.5 times the value inferred from experiment."], "structure": {"cell": {"a": 7.028, "b": 3.574, "c": 8.343}, "sites": [["Zr", "4c", 0.0485, 0.25, 0.1676], ["Mo", "4c", 0.1277, 0.25, 0.5598], ["Ge", "4c", 0.2509, 0.25, 0.8615]], "relaxed_in": "r²SCAN", "starting_structure": "a calculated one from the Materials Project"}, "values": {"resistivity_300K_microohm_cm": 40, "resistivity_by_axis_300K_microohm_cm": {"a": 33, "b": 54, "c": 38}, "resistivity_rise_300K_percent_per_K": 0.37, "resistivity_77K_microohm_cm": 5.2, "resistivity_of_8nm_wire_along_best_of_three_axes_300K_microohm_cm": 56, "current_weighted_mean_free_path_300K_nm": 6.2, "drude_lifetime_300K_fs": 14, "electronic_thermal_conductivity_by_wiedemann_franz_300K_W_per_m_K": 18, "plasma_energy_eV": 3.0, "plasma_energy_by_axis_eV": {"a": 3.3, "b": 2.5, "c": 3.1}, "root_mean_square_fermi_speed_1e6_m_per_s": 0.39, "states_of_both_spins_at_fermi_level_per_eV_per_atom": 0.39, "electron_phonon_coupling_lambda": 0.33, "transport_electron_phonon_coupling": 0.32, "phonon_energy_below_which_half_of_the_transport_coupling_lies_meV": 21, "phonon_energy_below_which_half_of_the_resistivity_at_77K_lies_meV": 18}, "ground_state": {"method": "r²SCAN", "program": "dft", "energy_above_hull_meV_per_atom": 0, "magnetic_order": "none"}, "notes_on_the_results": {"notes": ["In μΩ cm, the resistivity is 1207 times the transport coupling, λ_tr, over the square of the plasma energy in eV, times 0.94 for how fully 300 K excites the phonons, and times 0.97 for the rest: the current favours the states that scatter least, and the bands change within kT of the Fermi level. The rise with temperature and the value at 77 K are by Ziman's formula, which at 77 K lay 10 to 80% above the full Boltzmann equation in our tests.", "The wire is a square one along a, the best of three directions at right angles, whose walls scatter every electron diffusely. Wires in other directions may differ: in our two tests on cubic metals, they gave up to 7% more in NiAl, and about twice as much in ReO₃."]}, "run_times": {"this_property": ["r²SCAN single point, 2 runs (12 atoms): 14 s (60 k-points) and 71 s (400 k-points) on 4 vCPUs (Intel Xeon).", "r²SCAN relaxation (12 atoms, 192 k-points, 5 steps): 46 s on 4 vCPUs (Intel Xeon Platinum 8375C).", "r²SCAN DFPT electron–phonon coupling with its ground state, Boltzmann resistivity and Eliashberg equations (12 atoms, 216 k-points, 8-point q-mesh, 4,096-point fine k- and q-mesh): 54 min on 60 vCPUs (Intel Xeon).", "Together these used 54 vCPU-hours."]}}